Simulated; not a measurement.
{"what": "Modifying a surface, as before an etch: added N, on a rearranged form of bare C54-TiSi₂(001)", "coverage": "6 N atoms in the cell, which is 3.8 per nm², or 3/4 for each (1×1) cell of the unreconstructed face", "series": "The coverage changes, through 1, 6, 8, 12, 18 and 24 in the cell.", "method": "Plane-wave PAW DFT in our DFT code, with a smooth cutoff centred on 570 eV, a Γ-centred 3×3 mesh, a dipole correction, and Gaussian smearing of 0.2 eV, extrapolated to zero. Slabs and gases were relaxed in r²SCAN+rVV10. RPBE and rev-vdW-DF2 are single points on the r²SCAN+rVV10 structures and lattice, and of those only rev-vdW-DF2 has dispersion. The cell keeps the untreated lattice, so a modified layer can be strained. Energies have no zero-point, thermal or spin–orbit terms, and none is a barrier. Each slab's energy had a search for lower electronic states, spin-polarised ones included. Each gas is the lowest of a few shapes, in each functional's own lowest spin, which needn't be the measured ground state.", "starting_surface": "Ti₃₂Si₆₄, over 156.7 Å². The slab was cut from the bulk crystal, with 4 atomic layers. The lowest 2 are held at the bulk's places. This four-layer slab takes a slight (2×1) distortion, which is calculated and not a measured one. All that, and any count in its name, describes the surface as it was first made. A further search with nothing added, on learned potentials and then in DFT, found a rearranged form, which is the start here. Its energy against the first, in eV a cell, is -1.05 in r²SCAN+rVV10, -0.67 in RPBE and -0.69 in rev-vdW-DF2. Back bonds broken: 12 Si–Ti and 5 Si–Si. New ones: 1 Ti–Ti, 6 Si–Si and 7 Si–Ti. Atoms other than H, N, O, S and halogens that lie over 1.2 Å from the first places that they best match: 5 Si (up to 3.8 Å; 1 lifted, by up to 1.5) and 2 Ti (up to 3.9 Å). Its top, from which heights count, lies 1.5 Å above the first form's. A real surface needn't have this form.", "search": "Basin hopping with short anneals, on the learned potentials PET-MAD-XS and PET-MAD-S (1.6), which have no spin, tried 7,008 structures, with the added atoms on the surface, in its bonds and beneath it. From the lowest, 200 more were tried on another learned potential. The lowest from a search that began on the surface as it was first made was a start and a candidate too. The lowest structures with other added elements were also tried here, first on a learned potential. The surface's own atoms could move, but none was added or lost. A structure didn't count if a molecule had come off, if two like added atoms had bonded, if one lay among the held atoms, or if it stood over 6 Å above the starting top. DFT calculated 21 of them and relaxed 9, with PET-MAD-S choosing the optimiser's steps. DFT ranked them without spin, apart from the few that had a search for lower states, and then tried 18 of the others again with spin. The lowest in this cell needn't be the real surface's form, nor one that it can reach.", "known_errors": "This surface's values haven't been checked against measurements. On elemental metals, r²SCAN+rVV10 overbound 14 measured adatoms by a mean 12% of their bonds (0.41 eV), and RPBE erred by 5%. Against nine measured enthalpies of reactions among main-group gases, the bare electronic energies were off by a mean 2% (0.16 eV) in r²SCAN+rVV10, 8% in RPBE, 5% in rev-vdW-DF2 and 2% in HSE06. Against four of tungsten's fluorides, which also lack spin–orbit coupling, r²SCAN+rVV10 overbound by a mean 7% (0.9 eV). Removal energies haven't been checked against measurements, and aren't etch rates. They can jump by several eV between coverages, with how well the hole heals. Of about 1,600 whose remaining atoms another calculation also reached, a fifth were over 10% lower with the rest in its lowest known form. RPBE's removal energies can be far below the others'. In one test each on Si, TiN and HfO₂, relaxing the slabs in RPBE at its own volume raised them by 1, 5 and 19% (up to 0.65 eV), which closed under a fifth of that difference. A second search, twice as hard and from another seed, ended over 0.05 eV a cell above or below the first in 3 of 78 plain overlayers, and in 33 of 76 rebuilt layers. Those 33 differed by a median 3% of the mean reaction energy (0.04 eV), and four by over 10%. On the same structures and one k-point, VASP differed from our DFT code by a mean 0.7% in both 173 reaction energies (0.01 eV) and 100 removal energies (0.03 eV). Lower structures can still have been missed. A rebuilt layer's shift of levels depends on the structure that its search ended in, which all the methods share. In 76 such layers a second search moved it by a mean 22% (0.24 eV) in r²SCAN+rVV10, and by up to 2 eV, with a change of sign. It moved 78 plain overlayers' shifts by a mean 4%, and seven of those by 0.05 to 0.5 eV.", "lowest_structure_in_r²SCAN+rVV10": "Back bonds broken in the cell: 19. Added atoms that lie beneath a neighbour: 0. Atoms other than H, N, O, S and halogens that lie over 1.2 Å from the starting places that they best match: 2 Si (up to 4.7 Å). New bonds among the surface's own atoms: 11 Si–Si and 1 Si–Ti.", "reaction_energies_eV (negative is downhill)": [{"reaction": "1/2 N₂(g) → N(surface)", "mean_from_the_starting_surface": {"r²SCAN+rVV10": -1.72, "RPBE": -1.05, "rev-vdW-DF2": -1.55}, "methods_on_its_sign": "they agree", "mean_from_1_to_6_in_the_cell": {"r²SCAN+rVV10": -1.71, "RPBE": -1.07, "rev-vdW-DF2": -1.56}}, {"reaction": "N(g) → N(surface)", "mean_from_the_starting_surface": {"r²SCAN+rVV10": -6.52, "RPBE": -6.11, "rev-vdW-DF2": -6.71}, "methods_on_its_sign": "they agree"}, {"reaction": "NH₃(g) → N(surface) + 3/2 H₂(g)", "mean_from_the_starting_surface": {"r²SCAN+rVV10": -0.73, "RPBE": -0.25, "rev-vdW-DF2": -0.71}, "methods_on_its_sign": "they agree"}], "taking_off_an_atom": {"about": "The energy to take one atom of the surface into the gas, alone or with ligands from within 5 Å. PET-MAD-S ranked up to 12 unlike atoms that have enough within that reach, mostly with only their own and the nearest others, and DFT relaxed what the easiest of those left behind. That had no further search, so each value is an upper bound on its reaction's energy in this cell. A lone atom was taken from a modified site. Bonds and moves are net changes, since a like atom can drop into the hole. Only these products were tried.", "from_this_surface": [{"leaves_as": "Ti(g)", "its_unpaired_electrons_in_r²SCAN+rVV10": 4, "energy_eV": {"r²SCAN+rVV10": 7.73, "RPBE": 7.23, "rev-vdW-DF2": 7.98}, "methods_on_the_sign": "they agree", "bonds_cut": {"Si–Ti": 4, "Ti–N": 2}, "net_bonds_gained_by_the_rest": {"Ti–Ti": 1, "Ti–N": 1}, "atoms_tried": 5, "largest_move_of_the_rest_Å": 0.63}], "from_the_starting_surface": [{"leaves_as": "Ti(g)", "its_unpaired_electrons_in_r²SCAN+rVV10": 4, "energy_eV": {"r²SCAN+rVV10": 6.74, "RPBE": 6.46, "rev-vdW-DF2": 7.1}, "methods_on_the_sign": "they agree", "bonds_cut": {"Ti–Ti": 1, "Si–Ti": 6}, "atoms_tried": 8, "largest_move_of_the_rest_Å": 0.59}]}, "the_modified_layer": {"about": "All in r²SCAN+rVV10, as means over each group. For the surface's own atoms, two numbers are the values before and after the modification. Bonds are judged by distance. A back bond joins two of the starting surface's atoms, other than H and terminal groups, and counts as broken once it's 25% longer or another atom has gone into it. ICOHP (more negative for a stronger covalent bond, and not a bond energy) and the bond order ICOBI come from our DFT code's own, still provisional projection, and compare only between bonds of the same elements. Bader's charges are left out where their basins are in doubt. Löwdin's depend on the projection, and show only trends.", "added_atoms": [{"atoms": "2 N, bonded to 2 Si and 2 Ti", "height_over_those_Å": 0.63, "Bader_charge_e": -2.19, "Löwdin_charge_e": -0.9, "N–Si": {"length_Å": 1.758, "range_Å": [1.71, 1.83], "ICOHP_eV": -7.55, "ICOBI": 0.77}, "N–Ti": {"length_Å": 2.161, "range_Å": [1.98, 2.27], "ICOHP_eV": -2.74, "ICOBI": 0.45}}, {"atoms": "2 N, bonded to 1 Si and 2 Ti", "height_over_those_Å": 0.8, "Bader_charge_e": -1.8, "Löwdin_charge_e": -0.8, "N–Si": {"length_Å": 1.716, "ICOHP_eV": -8.72, "ICOBI": 0.87}, "N–Ti": {"length_Å": 1.927, "range_Å": [1.86, 1.99], "ICOHP_eV": -4.97, "ICOBI": 0.88}}, {"atoms": "1 N, bonded to 1 Si and 3 Ti", "height_over_those_Å": 0.62, "Bader_charge_e": -1.95, "Löwdin_charge_e": -0.86, "N–Ti": {"length_Å": 2.071, "range_Å": [1.98, 2.21], "ICOHP_eV": -3.55, "ICOBI": 0.58}, "N–Si": {"length_Å": 1.713, "ICOHP_eV": -8.79, "ICOBI": 0.92}}, {"atoms": "1 N, bonded to 2 Si and 1 Ti", "height_over_those_Å": 0.81, "Bader_charge_e": -2.18, "Löwdin_charge_e": -0.9, "N–Si": {"length_Å": 1.709, "ICOHP_eV": -8.7, "ICOBI": 0.89}, "N–Ti": {"length_Å": 2.067, "ICOHP_eV": -3.49, "ICOBI": 0.63}}], "lowest_and_highest_added_atom_over_the_starting_top_Å": [-1.5, -0.65], "mean_distance_to_the_nearest_like_added_atom_Å": {"N": 2.86}, "the_surface's_atoms": [{"atoms": "4 Si, bonded to 1 N of the added atoms", "rise_Å": -0.01, "Bader_charge_e": [-0.59, 0.55], "change_of_Löwdin_charge_e": 0.58, "back_bonds_an_atom": {"before": 5.2, "kept": 2.8, "broken": 2.5, "new": {"Si": 1.8, "Ti": 0.8}}, "kept_back_bonds": {"to": "Si, Ti", "length_Å": [2.572, 2.595], "ICOHP_eV": [-2.76, -2.46], "ICOBI": [0.459, 0.37]}}, {"atoms": "1 Si, bonded to 2 N of the added atoms", "rise_Å": -0.76, "Bader_charge_e": [-0.47, 1.54], "change_of_Löwdin_charge_e": 1.05, "back_bonds_an_atom": {"before": 3.0, "kept": 0.0, "broken": 3.0, "new": {"Ti": 2.0, "Si": 1.0}}}, {"atoms": "1 Si, bonded to 3 N of the added atoms", "rise_Å": 0.45, "Bader_charge_e": [-0.91, 2.6], "change_of_Löwdin_charge_e": 1.5, "back_bonds_an_atom": {"before": 6.0, "kept": 4.0, "broken": 2.0}, "kept_back_bonds": {"to": "Si, Ti", "length_Å": [2.554, 2.675], "ICOHP_eV": [-2.75, -1.23], "ICOBI": [0.488, 0.167]}}, {"atoms": "4 Ti, bonded to 1 N of the added atoms", "rise_Å": -0.02, "Bader_charge_e": [1.25, 1.32], "change_of_Löwdin_charge_e": 0.03, "back_bonds_an_atom": {"before": 9.2, "kept": 8.8, "broken": 0.5, "new": {"Si": 0.5, "Ti": 0.2}}, "kept_back_bonds": {"to": "Si, Ti", "length_Å": [2.696, 2.697], "ICOHP_eV": [-1.58, -1.53], "ICOBI": [0.314, 0.293]}}, {"atoms": "4 Ti, bonded to 2 N of the added atoms", "rise_Å": 0.08, "Bader_charge_e": [1.22, 1.58], "change_of_Löwdin_charge_e": 0.28, "back_bonds_an_atom": {"before": 6.5, "kept": 4.8, "broken": 1.8, "new": {"Si": 0.2, "Ti": 0.2}}, "kept_back_bonds": {"to": "Si, Ti", "length_Å": [2.607, 2.7], "ICOHP_eV": [-1.94, -1.56], "ICOBI": [0.43, 0.336]}}], "broken_back_bonds_in_the_cell": 19}, "levels_eV": {"work_function_before_and_after": {"r²SCAN+rVV10": [4.5, 4.62], "RPBE": [4.3, 4.4], "rev-vdW-DF2": [4.58, 4.71]}, "its_change": {"r²SCAN+rVV10": 0.11, "RPBE": 0.1, "rev-vdW-DF2": 0.13}}, "other_structures": {"others_that_r²SCAN+rVV10_relaxed_to_within_0.01_to_0.2_eV_a_cell": 1, "some_with_other_sites_or_bonds (which needn't be the next lowest)": [{"r²SCAN+rVV10_energy_above_this_one_eV_a_cell": 0.31, "added_atoms": "2 N bonded to 1 Si and 2 Ti; 2 N bonded to 2 Si and 1 Ti; 1 N bonded to 1 Si and 3 Ti; 1 N bonded to 2 Si and 2 Ti. Broken bonds of the surface's own: 14. New ones: 6."}]}, "structure": {"about": "Relaxed in r²SCAN+rVV10, in Cartesian Å, and without its 48 deepest atoms.", "cell": [[12.547, 0.0, 0.0], [-1.763, 12.492, 0.0], [0.0, 0.0, 26.0]], "added": ["N 10.64 11.94 9.32", "N 2.64 0.36 9.30", "N 4.78 2.27 9.28", "N 2.54 3.37 8.56", "N 4.30 12.38 8.49", "N 10.60 2.09 8.47"], "others": ["Si 7.47 6.83 9.98", "Si -0.63 5.68 9.32", "Si 7.24 4.47 9.17", "Si 3.81 6.95 8.97", "Si 3.24 1.82 8.68", "Si 7.70 10.47 8.63", "Ti 10.82 0.13 8.62", "Ti 6.46 1.83 8.51", "Ti 5.86 8.62 8.46", "Si 3.19 9.19 8.46", "Si 8.94 2.87 8.45", "Si 8.68 8.11 8.43", "Si -0.50 12.29 8.42", "Ti 4.58 4.02 8.41", "Ti 9.48 5.49 8.40", "Si 11.22 7.74 8.39", "Ti 2.37 11.76 8.38", "Ti 10.41 10.20 8.38", "Ti 1.35 7.02 8.37", "Si 0.63 9.49 8.32", "Si 5.38 11.07 8.30", "Si 5.90 6.17 8.25", "Si 1.19 4.39 8.23", "Si 11.32 3.67 8.11", "Si 7.18 12.04 6.49", "Ti 7.16 4.69 6.36", "Si 0.89 1.05 6.36", "Ti 11.67 6.22 6.35", "Si 3.53 0.64 6.33", "Si 8.91 6.81 6.31", "Ti 2.71 3.14 6.31", "Si 5.40 2.62 6.31", "Si 9.84 11.55 6.30", "Ti 4.47 12.49 6.30", "Ti 0.04 10.92 6.29", "Si 8.00 1.99 6.29", "Ti 3.59 7.77 6.29", "Si 1.85 5.71 6.28", "Ti 10.73 1.63 6.28", "Si 2.76 10.35 6.27", "Ti 8.07 9.38 6.26", "Si 6.38 7.32 6.25", "Si 5.33 9.85 6.25", "Si 0.89 8.32 6.24", "Si 10.81 8.85 6.24", "Si 9.79 4.26 6.22", "Si 0.13 3.48 6.19", "Si 4.41 5.19 6.18"]}, "run_times": ["r²SCAN+rVV10 relaxation of the starting surface in our DFT code, with other functionals' single points, 2 runs (96 atoms): 1,681 to 2,673 s each on 16 vCPUs (AMD EPYC, Intel Xeon).", "r²SCAN+rVV10 relaxations of a gas in our DFT code, with other functionals' single points, 5 runs (1 to 4 atoms): 29 to 352 s each on 8 vCPUs (AMD EPYC, Intel Xeon).", "r²SCAN+rVV10 relaxations with the treatment undone, in our DFT code (96 atoms): 175 s on 32 vCPUs (AMD EPYC).", "r²SCAN+rVV10 relaxations of the surfaces that products leave behind, in our DFT code, with other functionals' single points, 2 runs (95 to 101 atoms): 1,475 to 4,772 s each on 32 vCPUs (AMD EPYC, Intel Xeon).", "basin hopping on the learned potentials PET-MAD-XS and PET-MAD-S (1.6), 3 runs (102 atoms): 1,085 to 2,113 s each on 16 vCPUs (AMD EPYC, Intel Xeon).", "random changes to structures, with no calculation: 7 s on 4 vCPUs (AMD EPYC).", "relaxations with a learned potential, and not DFT, 2 runs (102 atoms): 2 to 23 s each on one shared H100.", "r²SCAN+rVV10 relaxations of a coverage's candidates in our DFT code, with other functionals' single points, 2 runs (102 atoms): 8,677 to 12,332 s each on 32 vCPUs (AMD EPYC, Intel Xeon)."]}